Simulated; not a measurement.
{"material": "amorphous Si₅₅Al₂₄B₂₁ oxynitride with 31% N", "family": "silicate glasses and oxynitrides", "design": {"base": "Si", "second": "Al", "second_percent": 24, "third": "B", "third_percent": 21, "fourth": null, "fourth_percent": 0, "nitrogen": 31}, "nominal_atomic_percent": {"Al": 9.46, "B": 8.28, "N": 18.78, "O": 41.8, "Si": 21.68}, "method": "One cell of this glass, which learned potentials quenched from the melt and DFT then relaxed. One cell's values scatter about the glass's. Springs kept the hot anions from pairing. So fast a quench leaves more disorder than a real glass has, and the composition may really crystallise or unmix. VASP then calculated the cells in r²SCAN+rVV10 at one k-point, without spin. A cell counts as relaxed if no force is over 0.15 eV/Å. A learned potential proposes how the ions follow a strain or a field, and directions in which it slides are pinned. That can leave one cell's modulus a fifth too high. The moduli are Voigt's averages, an upper bound. Neighbours are counted within 1.32 times the cation's usual distance to its three nearest anions, and their means are over the cations. The mean bond length averages each kind of bond's median. The formation energy is from the elements' crystals and molecules, whose runs had their own cutoff and k-meshes, with no correction. The electrons' responses are plain r²SCAN's. The spectrum is of independent electrons on a finer mesh, with the empty bands raised by HSE06's shift. Tauc's line is fitted where α is 30,000 to 200,000 per cm, and no gap is given where it ends well below the cells' lowest transitions. The index is at 633 nm, from ε∞ in a finite field, with that spectrum's dispersion.", "check_against_measurements": {"summary": "Against measurements on dense films and bulk glasses of oxides and oxynitrides, this method's mean error, and its root-mean-square error in a change, were: density 1% low and 5% (45 cases); Young's modulus 18% low and 21% (29 cases); index 1% high and 3% (34 cases); dielectric constant κ 3% low and 37% (76 cases); Tauc gap 13% low and 23% (31 cases, and 1 with no value). Over amorphous materials of all sorts, they were 1% high and 2% for 50 bond lengths, and 1% high and 13% for 53 coordination numbers. No formation energy or thermal conductivity was compared.", "properties": {"density": {"bar": "met", "least_change_taken_as_resolved": "12%"}, "Young's modulus": {"bar": "missed, with an error in a change of 21% (23% among films), against a bar of 11% and 64% for predicting no change", "least_change_taken_as_resolved": "26%"}, "refractive index": {"bar": "missed, with an error in a change of 4.1% among films, against a bar of 3.5% and 19% for predicting no change", "least_change_taken_as_resolved": "7%"}, "dielectric constant κ": {"bar": "missed, with an error in a change of 37% (45% among films), against a bar of 15% and 90% for predicting no change", "least_change_taken_as_resolved": "57%"}, "Tauc gap": {"bar": "missed, with an error in a change of 23%, against a bar of 9% and 39% for predicting no change", "least_change_taken_as_resolved": "26%"}, "mean bond length": {"bar": "missed, with an error in a change of 2.7% among films, against a bar of 2% and 22% for predicting no change", "least_change_taken_as_resolved": "4%"}, "mean coordination number": {"bar": "missed, with an error in a change of 13% (15% among films), against a bar of 10% and 69% for predicting no change", "least_change_taken_as_resolved": "17%"}}}, "caution": "Some of these results are doubtful; see the notes after them.", "atoms_in_the_cell": {"Al": 10, "B": 9, "N": 19, "O": 42, "Si": 21}, "density_g_per_cm3": 2.598, "youngs_modulus_gpa": 106.755, "mean_coordination": 3.75, "mean_bond_length_angstrom": 1.669, "formation_energy_ev_per_atom": -2.236, "bulk_modulus_gpa": 63.65, "shear_modulus_gpa": 43.736, "failures": [], "structure_from_the_learned_potential": {"cubic_cell_side_angstrom": 10.682, "positions_angstrom": {"Al": [[0.484, 3.609, 3.1], [3.042, 3.118, 2.54], [10.552, 1.256, 6.335], [5.241, 9.723, 5.433], [0.224, 2.645, 8.876], [8.388, 5.836, 10.31], [5.584, 5.052, 1.222], [7.549, 7.578, 4.79], [2.847, 0.647, 4.817], [1.064, 5.627, 9.717]], "B": [[2.683, 7.767, 0.799], [5.009, 1.916, 6.096], [10.458, 5.775, 1.56], [8.684, 1.752, 2.637], [6.282, 2.238, 9.757], [2.316, 4.219, 7.895], [5.312, 2.472, 1.131], [7.673, 0.52, 8.874], [9.379, 6.187, 6.17]], "N": [[7.765, 10.359, 10.086], [3.639, 4.705, 7.938], [7.434, 4.825, 0.966], [1.441, 4.012, 9.044], [7.834, 0.036, 7.559], [9.94, 4.616, 2.183], [10.531, 3.416, 4.762], [4.599, 3.423, 1.665], [0.451, 6.716, 2.475], [8.033, 6.343, 6.108], [8.077, 2.948, 3.303], [5.759, 9.016, 7.13], [10.59, 5.759, 6.346], [6.132, 1.659, 0.434], [3.134, 7.238, 3.545], [1.225, 0.23, 5.535], [5.98, 4.938, 7.49], [8.914, 1.364, 5.433], [3.835, 8.514, 1.318]], "O": [[6.31, 1.919, 6.458], [8.094, 8.192, 8.385], [10.068, 1.83, 2.419], [5.346, 5.893, 2.719], [4.273, 0.741, 5.935], [8.126, 8.879, 5.74], [1.892, 9.634, 2.704], [2.912, 1.915, 3.692], [0.185, 0.908, 8.247], [8.332, 5.16, 8.674], [4.421, 3.122, 5.859], [10.354, 5.83, 0.156], [5.077, 5.468, 10.291], [10.383, 2.965, 7.208], [3.898, 9.793, 4.155], [1.554, 8.433, 0.438], [8.088, 3.842, 6.097], [6.598, 10.654, 4.909], [10.238, 2.401, 10.472], [1.919, 3.975, 6.572], [3.726, 7.792, 8.305], [1.336, 6.931, 8.686], [5.333, 3.094, 9.373], [10.092, 9.329, 9.687], [0.111, 8.492, 4.541], [1.459, 2.799, 1.669], [6.04, 9.819, 1.365], [4.539, 10.004, 9.655], [8.025, 0.724, 2.077], [1.798, 9.523, 8.631], [8.385, 7.531, 0.101], [5.755, 8.042, 9.924], [7.346, 1.868, 9.021], [1.985, 8.296, 6.359], [4.45, 5.62, 5.25], [2.557, 6.373, 0.981], [2.125, 4.647, 3.09], [10.141, 9.14, 2.038], [8.619, 7.404, 3.417], [5.752, 7.812, 4.492], [10.408, 9.391, 7.049], [0.882, 0.331, 0.72]], "Si": [[8.544, 8.794, 9.82], [10.103, 7.95, 3.194], [2.187, 8.074, 7.965], [7.493, 9.082, 7.183], [5.047, 9.108, 0.285], [8.354, 4.202, 2.166], [0.323, 1.801, 1.039], [0.35, 4.167, 6.211], [7.08, 0.261, 0.85], [8.851, 2.98, 4.949], [3.296, 8.858, 2.958], [4.604, 4.61, 6.495], [0.264, 9.97, 8.481], [4.993, 8.749, 8.598], [0.788, 9.284, 5.781], [2.079, 6.238, 2.646], [7.433, 0.797, 6.026], [0.887, 9.563, 1.419], [7.627, 5.029, 7.175], [4.72, 6.605, 4.008], [5.033, 4.651, 8.924]]}}, "structure_relaxed_by_dft": {"cubic_cell_side_angstrom": 10.659, "positions_angstrom": {"Al": [[0.484, 3.544, 3.107], [3.036, 3.116, 2.493], [10.548, 1.316, 6.3], [5.225, 9.696, 5.402], [0.194, 2.676, 8.88], [8.421, 5.806, 10.283], [5.595, 5.054, 1.219], [7.526, 7.554, 4.768], [2.83, 0.648, 4.783], [1.183, 5.63, 9.847]], "B": [[2.654, 7.741, 0.729], [4.989, 1.905, 6.089], [10.416, 5.754, 1.591], [8.669, 1.719, 2.673], [6.314, 2.252, 9.746], [2.309, 4.197, 7.933], [5.322, 2.45, 1.137], [7.676, 0.518, 8.859], [9.393, 6.197, 6.142]], "N": [[7.751, 10.326, 10.072], [3.634, 4.691, 7.941], [7.435, 4.809, 0.954], [1.455, 4.006, 9.09], [7.823, 0.021, 7.551], [9.915, 4.605, 2.241], [10.536, 3.348, 4.789], [4.611, 3.417, 1.652], [0.444, 6.717, 2.474], [8.042, 6.343, 6.094], [8.061, 2.93, 3.305], [5.742, 8.984, 7.097], [10.609, 5.775, 6.298], [6.158, 1.652, 0.438], [3.124, 7.216, 3.505], [1.219, 0.239, 5.523], [5.963, 4.96, 7.468], [8.889, 1.359, 5.427], [3.816, 8.461, 1.272]], "O": [[6.282, 1.899, 6.483], [8.086, 8.162, 8.362], [10.061, 1.824, 2.435], [5.35, 5.874, 2.726], [4.246, 0.732, 5.91], [8.091, 8.872, 5.704], [1.889, 9.63, 2.659], [2.879, 1.907, 3.643], [0.191, 0.938, 8.224], [8.327, 5.139, 8.649], [4.414, 3.118, 5.841], [10.337, 5.772, 0.185], [5.053, 5.492, 10.282], [10.32, 3.011, 7.229], [3.884, 9.768, 4.117], [1.53, 8.422, 0.412], [8.047, 3.848, 6.066], [6.568, 10.655, 4.888], [10.149, 2.41, 10.461], [1.91, 3.929, 6.604], [3.706, 7.766, 8.295], [1.342, 6.887, 8.714], [5.369, 3.123, 9.38], [10.075, 9.326, 9.664], [0.096, 8.491, 4.527], [1.446, 2.805, 1.63], [6.019, 9.788, 1.369], [4.523, 9.985, 9.626], [8.028, 0.687, 2.1], [1.794, 9.503, 8.603], [8.394, 7.501, 0.108], [5.766, 8.028, 9.878], [7.374, 1.873, 9.005], [1.96, 8.263, 6.346], [4.405, 5.608, 5.239], [2.475, 6.324, 0.894], [2.12, 4.63, 3.049], [10.101, 9.134, 2.019], [8.587, 7.378, 3.391], [5.726, 7.801, 4.483], [10.374, 9.368, 7.038], [0.862, 0.344, 0.685]], "Si": [[8.535, 8.767, 9.801], [10.072, 7.944, 3.179], [2.161, 8.033, 7.958], [7.477, 9.049, 7.162], [5.041, 9.077, 0.271], [8.334, 4.186, 2.169], [0.298, 1.806, 1.025], [0.356, 4.171, 6.212], [7.079, 0.247, 0.865], [8.825, 2.972, 4.946], [3.282, 8.834, 2.912], [4.58, 4.605, 6.49], [0.262, 9.973, 8.456], [4.974, 8.728, 8.563], [0.775, 9.275, 5.77], [2.056, 6.218, 2.629], [7.416, 0.792, 6.027], [0.865, 9.553, 1.385], [7.611, 5.036, 7.157], [4.694, 6.589, 3.999], [5.034, 4.667, 8.914]]}}, "notes_on_the_results": {"known_limit": "Over the 6 cells of amorphous Si₅₅Al₂₄B₂₁ oxynitride with 31% N, 6 of the 50 B atoms have only two neighbours. The learned potential's fast quench often leaves such atoms, so boron's coordination here, and the properties that depend on it, needn't be a real glass's."}, "run_times": ["melt and quench on the learned potential PET-MAD-S 1.6 (with VASP's single points, to correct its pressure), 6 runs (99 to 102 atoms): 8,115 to 8,638 s each on 4 vCPUs (AMD EPYC).", "r²SCAN+rVV10 relaxation in VASP, 6 runs (99 to 102 atoms): 184 to 456 s each on 16 vCPUs (AMD EPYC, Intel Xeon).", "r²SCAN response to a field in VASP, 4 runs (99 to 101 atoms): 523 to 1,907 s each on 16 vCPUs (AMD EPYC, Intel Xeon).", "r²SCAN+rVV10 force constants in VASP, 4 runs (99 to 101 atoms): 464 to 813 s each on 16 vCPUs (AMD EPYC).", "r²SCAN+rVV10 elastic constants in VASP, 6 runs (99 to 102 atoms): 505 to 788 s each on 16 vCPUs (AMD EPYC, Intel Xeon).", "HSE06 levels in VASP, 4 runs (99 to 101 atoms): 114 to 144 s each on 16 vCPUs (AMD EPYC, Intel Xeon).", "r²SCAN optical spectrum in VASP, 4 runs (99 to 101 atoms): 478 to 641 s each on 16 vCPUs (AMD EPYC).", "r²SCAN response to a field in VASP (again, by damped steps, as the Born charges had missed their sum rule) (101 atoms): 2,394 s on 16 vCPUs (AMD EPYC)."]}